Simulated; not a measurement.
{"formula": "NiICl", "space_group": "C2/m", "property": "effective masses", "method": {"name": "r²SCAN+U+rVV10 without spin–orbit coupling or phonons, as the bare bands' conductivity masses, averaged over each edge's carriers at 300 K", "program": "The DFT code and BoltzTraP2 26.3.1"}, "notes": ["The layers lie in the bc plane.", "A carrier's mass is the harmonic mean over directions.", "The distance to the next band is the least at one k-point, among the states within 0.1 eV of the edge.", "Spin–orbit coupling on its heavy atoms can change the masses markedly.", "The moments are held in their order, which a real crystal may have lost at 300 K. Another order, even of nearly the same energy, can halve or double a heavy mass.", "Values are capped at 50 mₑ. A heavier mass is only rough, and the interpolation's noise can make it far too light.", "These masses can depend strongly on the U, and with the same U two codes differed by a quarter in one of our tests. Real carriers in such a crystal may hop as small polarons, which are left out.", "The remaining notes are on the crystal's structure and ground state.", "In our tests on five chlorides and bromides, the gap in r²SCAN with a U was up to 1.5 eV too narrow.", "r²SCAN+U+rVV10 can choose the wrong magnetic order, or give one to a crystal that really has none."], "caution": "Some of these results are doubtful; see the notes after them.", "values": {"electron_mass_mₑ": 3.6, "electron_masses_by_direction_mₑ": {"along b": 1.6, "along c": 4.5, "normal to the bc plane": "over 50"}, "electron_mass_within_layers_mₑ": 2.4, "electron_density_of_states_mass_mₑ": 9.0, "effective_density_of_conduction_states_at_300_K_per_cm3": 6.8e+20, "distance_to_the_next_conduction_band_of_its_spin_eV": 0.0, "hole_mass_mₑ": 0.79, "hole_masses_by_direction_mₑ": {"along b": 0.27, "along c": 11, "normal to the bc plane": "over 50"}, "hole_mass_within_layers_mₑ": 0.52, "hole_density_of_states_mass_mₑ": 3.1, "effective_density_of_valence_states_at_300_K_per_cm3": 1.4e+20, "distance_to_the_next_valence_band_of_its_spin_eV": 0.17}, "structure": {"cell": {"a": 13.317, "b": 3.757, "c": 6.359, "beta": 109.09}, "sites": [["Ni", "4i", 0.2491, 0, 0.2367], ["I", "4i", 0.3784, 0, 0.6706], ["Cl", "4i", 0.1498, 0, 0.8475]], "relaxed_in": "r²SCAN+U+rVV10 (U = 2.4 eV on Ni)", "starting_structure": "a calculated one from the Alexandria database"}, "ground_state": {"method": "r²SCAN+U+rVV10", "program": "dft", "energy_above_hull_meV_per_atom": 28, "magnetic_order": "antiferromagnetic"}, "notes_on_the_results": {"notes": ["Electrons: 1.64 mₑ along b, 4.48 along c and 120 normal to the bc plane, with a harmonic mean of 3.58. Within the layers the mass runs from 1.64 mₑ along b to 4.48 along c, with a harmonic mean of 2.41. Their density-of-states mass, with all bands and valleys, is 9.04 mₑ. At the edge's own wavevector, the next band of its spin lies 0.10 eV higher. Among the states within 0.1 eV of the edge, that vertical distance falls to zero.", "Holes: 0.27 mₑ along b, 10.9 along c and 1900 normal to the bc plane, with a harmonic mean of 0.79. Within the layers the mass runs from 0.27 mₑ along b to 10.9 along c, with a harmonic mean of 0.52. Their density-of-states mass, with all bands and valleys, is 3.08 mₑ. At the edge's own wavevector, the next band of its spin lies 0.55 eV lower. Among the states within 0.1 eV of the edge, that vertical distance falls to about 0.17 eV.", "The magnetic cell is twice as large as the crystal's primitive cell. That folds the bands, so the next band can be the same one, brought from another wavevector."], "on_the_method": {"known_error": "We have no test on magnets or on bands as narrow as its electrons', whose masses depend strongly on the functional and the U, and whose real carriers often hop as small polarons."}}, "run_times": {"this_property": ["r²SCAN+U+rVV10 single point with band energies, 7 runs (12 atoms, 144 k-points, spin-polarised): from 19 s (bands at 1 k-point) to 94 s (bands at 320 k-points) on 16 vCPUs (Intel Xeon), summing to 5.6 min.", "BoltzTraP2, band interpolation and Boltzmann transport (12 atoms, 12 bands, 671 irreducible k-points): 43 s on 4 vCPUs (AMD EPYC).", "Together these used 92 vCPU-minutes."]}}